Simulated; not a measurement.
{"formula": "FeSi2", "space_group": "P4/mmm", "property": "electron–phonon coupling and superconductivity", "method": {"name": "An attempt at harmonic phonons and their coupling to the electrons by linear response in r²SCAN, without spin–orbit coupling, and then at the isotropic Eliashberg equations, with an assumed μ* of 0.13, the conventional value (arXiv:cond-mat/9604124), which we take at the phonons' root mean square energy", "program": "dft", "known_error": "In our tests on 39 superconductors it gave 0.3 to 5.5 times the measured transition temperature, and typically 1.3 times, on 20 its λ was typically 1.5 times the value inferred from experiment, and a few metals that hardly superconduct, or don't, got transitions of up to 12 K."}, "notes": ["The remaining notes are on the crystal's structure and ground state.", "A real form can lie above another if it is made at high pressure or temperature. DFT can also misrank two forms, as r²SCAN puts rutile above anatase, and hcp Co above bcc.", "r²SCAN puts the magnetic metals Cr, Fe and Co too low in energy beside many of their compounds, so one that has been made can seem unstable, most of all where that element is among its competing phases."], "caution": "Some of these results are doubtful; see the notes after them.", "structure": {"cell": {"a": 2.684, "c": 5.102}, "sites": [["Fe", "1a", 0, 0, 0], ["Si", "2h", 0.5, 0.5, 0.2708]], "relaxed_in": "r²SCAN", "starting_structure": "a calculated one from the Materials Project"}, "values": {"electron_phonon_coupling_lambda": null, "superconducting_temperature_K": null}, "ground_state": {"method": "r²SCAN", "program": "dft", "energy_above_hull_meV_per_atom": 71, "magnetic_order": "ferromagnetic", "kind_of_order_is_decided_in_this_method": false}, "notes_on_the_results": {"notes": ["No value is given. The ground state has moments, which a run in PBEsol didn't keep, and this calculation is of the crystal without them.", "The run's numbers follow all the same. They may be far off.", "The DFT code relaxed the crystal again in r²SCAN, where its volume is 0.2% smaller. Linear response gave its harmonic phonons and their coupling to the electrons, on a mesh that stands for a supercell 13 Å wide. The electrons' smearing of 0.4 eV, with which the phonons were calculated, can hide a weak charge-density wave. For the sums over the Fermi surface, the phonons and their coupling were interpolated onto a much denser mesh.", "Coupling: λ = 0.17, with 0.28 states per eV per atom at r²SCAN's Fermi level. The density of states is averaged over much less than 0.1 eV, and a mean over that range differs from it. The phonons that couple have a logarithmic mean of 36.1 meV and a root mean square of 40.6 meV, so λ⟨ω²⟩ = 276 meV². That product goes inversely as the mass of the atoms that move, so it weighs light atoms most, and compares the strength of scattering only between crystals of like masses. The highest phonon is 70.1 meV.", "Phonons under 38.3 meV give half of λ. By wavevector, the 23% of the zone that couples most strongly gives half. The three lowest of the 9 branches give 33%. By the atoms that move, Fe gives 0.07 and Si gives 0.10.", "Transition: the isotropic Eliashberg equations give none down to 0.1 K with an assumed repulsion of μ* = 0.13, or even 0.10.", "The coupling makes the electrons 1 + λ = 1.17 times as heavy, and with that their heat capacity over the temperature is γ = 2.33 mJ/(mol K²) per formula unit. The bands alone give a plasma energy of E = 2.4 eV and a Fermi speed of v = 0.31 × 10⁶ m/s, in the mean over directions. With no isotropic transition, no gap, penetration depth or coherence length is given.", "With an eighth of the points on the mesh for the Fermi surface, λ comes out 7% higher. That is usually mostly the coarser mesh's own error, and no error bar. The full mesh's density of states is within 3% of the converged one. The phonons' own mesh wasn't refined. The phonons were calculated directly at none of the wavevectors that would double the primitive cell, so an instability there could be missed.", "The remaining notes are on the crystal's structure and ground state.", "The crystal lies 71 meV per atom above another structure of this formula, a measured one (COD 2106045) in space group Cmce.", "The magnetic order is undecided, since the lowest states are too close to rank with confidence. DFT often gives a metal weak moments that the real one lacks, so this one's may not be real."]}, "run_times": {"this_property": ["r²SCAN single point (3 atoms, 216 k-points): 4 s on 4 vCPUs (AMD EPYC).", "r²SCAN relaxation (3 atoms, 980 k-points, 6 steps): 7 s on 4 vCPUs (AMD EPYC).", "r²SCAN relaxation (3 atoms, 5,776 k-points, 4 steps): 9 s on 16 vCPUs (AMD EPYC).", "r²SCAN DFPT electron–phonon coupling with its ground state, Boltzmann resistivity and Eliashberg equations (3 atoms, 600 k-points, 75-point q-mesh, 16,200-point fine k- and q-mesh): 21 min on 16 vCPUs (AMD EPYC).", "Together these used 5.6 vCPU-hours."]}}